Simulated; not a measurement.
{"formula": "C3H10CaCl2N2O4", "space_group": "P-1", "property": "relaxed structure and formation energy", "method": {"name": "r²SCAN+rVV10", "program": "dft", "known_error": "On molecular and organic crystals with hydrogen in our tests, none with a Hubbard U, it put 14 formation energies 0.1 eV per atom below their measured enthalpies, and made volumes 5% too small, on average. Its competing phases and elements may have used one too. Put on one zero, their energies agreed within 0.13 meV per atom in nine of ten, but about one magnetic run in fifty ended in another state."}, "notes": ["The hull is built from a list of measured and predicted phases of these elements, in the same method. Most of those were relaxed by a learned potential and then loosely by DFT, which in a few left the potential's cell as it was.", "The formation energy leaves out zero-point energy, which matters with so much hydrogen, and in our tests those of compounds rich in N–H bonds lay 0.06 to 0.19 eV per atom below their measured enthalpies.", "An organic compound can lie far above the hull and still keep, since its bonds change only over high barriers.", "The groups are judged by their atoms' distances, and leave out bonds to metals.", "A label such as Ca1 counts that element's sites, in the structure's order.", "The formation energy is relative to fcc Ca, graphite, O₂ molecules, N₂ molecules, H₂ molecules and Cl₂ molecules.", "Our list of phases has no other structure of this formula, so none was compared.", "The gap in r²SCAN+rVV10 is typically 20 to 30% too narrow, by our tests."], "values": {"formation_energy_eV_per_atom": -1.006, "energy_above_hull_meV_per_atom": 90, "cohesive_energy_eV_per_atom": 4.29, "band_gap_eV": 5.54, "gap_is_direct": false, "least_direct_gap_eV": 5.57, "density_g_per_cm3": 1.73, "volume_Å3_per_atom": 10.85, "magnetic_order": "none", "covalent_groups_of_non_metals_per_formula_unit": {"C3H6N2O2": 1, "H2O": 2}, "dimensions_of_bonding": 1, "is_polar": false, "nearest_neighbours_Å": {"O–H": 0.98, "N–H": 1.01, "C–H": 1.09, "C–O": 1.25, "H–Cl": 2.11, "Ca–O": 2.26}, "neighbours": {"Ca1": "4 O (2 at 2.31 and 2 at 2.35 Å) and 2 Cl at 2.74 Å [CaO₄Cl₂ octahedron, angles 85 to 95°]", "Ca2": "4 O (2 at 2.26 and 2 at 2.34 Å) and 2 Cl at 2.74 Å [CaO₄Cl₂ octahedron, angles 84 to 96°]", "C1": "2 H at 1.09 and 1.10 Å (106° apart) and 2 C at 1.50 and 1.51 Å (C–C–C 121°)", "C2 and C3": "1 O at 1.25 Å, 1 N at 1.32 Å (O–C–N 122°) and 1 C at 1.50 to 1.51 Å", "O1 and O4": "1 C at 1.25 Å and 1 Ca at 2.26 to 2.31 Å", "O2 and O3": "2 H at 0.98 Å (105 to 106° apart) and 1 Ca at 2.34 to 2.35 Å", "N1 and N2": "2 H at 1.01 to 1.02 Å (119 to 120° apart) and 1 C at 1.32 Å", "H1 and H3": "1 C at 1.09 to 1.10 Å", "H2, H5, H6 and H10": "1 O at 0.98 Å, facing 1 Cl at 2.11 to 2.21 Å (O–H···Cl 158 to 177°)", "H4": "1 N at 1.01 Å, facing 1 O at 2.04 Å (N–H···O 129°)", "H7 and H8": "1 N at 1.01 to 1.02 Å, facing 1 Cl at 2.43 to 2.49 Å (N–H···Cl 155 to 164°)", "H9": "1 N at 1.02 Å, facing 1 O at 2.00 Å (N–H···O 169°)", "Cl1 and Cl2": "2 H at 2.11 to 2.21 Å (bonded to other atoms) and 1 Ca at 2.74 Å"}, "lowest_mixture_of_other_formulas": [{"formula": "NH4Cl", "space_group": "P-43m", "share_of_atoms": 0.545, "formation_energy_eV_per_atom": -0.706, "structure_is_from": "the Materials Project"}, {"formula": "CaCO3", "space_group": "Pnma", "share_of_atoms": 0.189, "formation_energy_eV_per_atom": -2.484, "structure_is_from": "the Materials Project"}, {"formula": "CaCO3·6H2O", "space_group": "C2/c", "share_of_atoms": 0.174, "formation_energy_eV_per_atom": -1.38, "structure_is_from": "the Materials Project"}, {"formula": "C", "share_of_atoms": 0.091}], "energy_above_that_mixture_meV_per_atom": 90}, "measured": ["Measured at an unlisted temperature: a = 5.905 Å, b = 8.026 Å, c = 11.503 Å, α = 71.21°, β = 80.13° and γ = 85.30° (Braga et al., Crystal Growth & Design, 2011; COD 4501372). The relaxed volume is 6.0% smaller. In the measured cell, the relaxed fractional coordinates put every atom but H within 0.22 Å of its measured place, and every H within 0.38 Å. A measured place of H is often rough, above all where it was found with X-rays, which hardly see H and put it too near the atom that it is bonded to.", "Measured: volume 11.55 Å³/atom (293 K, diffraction)."], "structure": {"cell": {"a": 5.812, "b": 7.642, "c": 11.436, "alpha": 72.19, "beta": 80.92, "gamma": 87.77}, "sites": [["Ca", "1a", 0, 0, 0], ["Ca", "1h", 0.5, 0.5, 0.5], ["C", "2i", 0.0362, 0.7211, 0.704], ["C", "2i", 0.1356, 0.1944, 0.2161], ["C", "2i", 0.2123, 0.5848, 0.7602], ["O", "2i", 0.0971, 0.1792, 0.115], ["O", "2i", 0.1913, 0.6359, 0.3966], ["O", "2i", 0.3149, 0.1011, 0.8382], ["O", "2i", 0.3329, 0.5063, 0.6913], ["N", "2i", 0.2397, 0.5529, 0.8773], ["N", "2i", 0.3278, 0.1315, 0.2626], ["H", "2i", 0.0553, 0.3424, 0.3492], ["H", "2i", 0.0469, 0.696, 0.4189], ["H", "2i", 0.1372, 0.8361, 0.6348], ["H", "2i", 0.1489, 0.6245, 0.9302], ["H", "2i", 0.2102, 0.6626, 0.3064], ["H", "2i", 0.2907, 0.1531, 0.7517], ["H", "2i", 0.3483, 0.1348, 0.3484], ["H", "2i", 0.369, 0.4677, 0.9095], ["H", "2i", 0.4476, 0.0646, 0.2172], ["H", "2i", 0.4373, 0.1766, 0.8496], ["Cl", "2i", 0.2681, 0.7126, 0.1096], ["Cl", "2i", 0.2835, 0.1664, 0.5562]], "relaxed_in": "r²SCAN+rVV10", "before_relaxation": {"source": "a measured one from the Crystallography Open Database", "space_group": "P-1", "cell": {"a": 5.905, "b": 8.026, "c": 11.503, "alpha": 71.21, "beta": 80.13, "gamma": 85.3}, "sites": [["Ca", "1a", 0, 0, 0], ["Ca", "1h", 0.5, 0.5, 0.5], ["C", "2i", 0.0548, 0.7442, 0.6967], ["C", "2i", 0.1174, 0.1738, 0.2236], ["C", "2i", 0.2137, 0.5973, 0.7546], ["O", "2i", 0.0763, 0.1567, 0.1257], ["O", "2i", 0.1965, 0.6372, 0.3928], ["O", "2i", 0.313, 0.1133, 0.8441], ["O", "2i", 0.3159, 0.5112, 0.6883], ["N", "2i", 0.2462, 0.5655, 0.8694], ["N", "2i", 0.3085, 0.1159, 0.2672], ["H", "2i", 0.0306, 0.2986, 0.3523], ["H", "2i", 0.079, 0.677, 0.412], ["H", "2i", 0.1497, 0.8379, 0.6389], ["H", "2i", 0.18, 0.639, 0.911], ["H", "2i", 0.206, 0.653, 0.317], ["H", "2i", 0.294, 0.155, 0.773], ["H", "2i", 0.326, 0.121, 0.335], ["H", "2i", 0.358, 0.488, 0.894], ["H", "2i", 0.407, 0.067, 0.224], ["H", "2i", 0.409, 0.164, 0.866], ["Cl", "2i", 0.2726, 0.7173, 0.1022], ["Cl", "2i", 0.2981, 0.1836, 0.5518]]}}, "notes_on_the_results": {"notes": ["DFT reaches this structure both by itself and after a learned potential has taken the relaxation's first steps. No distortion of lower symmetry was looked for, except any that an order of spins or orbitals brings, so the crystal may be unstable against one.", "Its volume ends 6% smaller than in the measured structure from which it began. The calculation leaves out thermal and zero-point expansion.", "The strongest bonds, judged by their lengths, form chains, and the shortest contact between those is O–H at 2.00 Å. Between atoms other than H it is O–N at 3.00 Å.", "The relaxed crystal is itself among the listed phases, and the Materials Project or the COD lists a sample in its space group.", "No moments survive from a start with parallel spins.", "The band gap is indirect, from Γ to the zone-boundary point k = (0.5, −0.5, 0). The least direct gap lies at a point near k = (0.5, −0.29, 0.02). Here k is in the reciprocal axes of the conventional cell."]}, "run_times": {"relaxation_and_ground_state": ["The learned potential PET-MAD, first guess at the structure, which DFT may not use (44 atoms): 20 s on 4 vCPUs (Intel Xeon).", "r²SCAN+rVV10 single point, 2 runs (44 atoms, 24 k-points, spin-polarised): 14 to 17 s each on 16 vCPUs (AMD EPYC).", "r²SCAN+rVV10 relaxation, 4 runs (44 atoms): from 10 s (18 k-points, 2 steps) to 32 s (90 k-points, 2 steps) on 16 vCPUs (AMD EPYC), summing to 99 s.", "r²SCAN+rVV10 single point with band energies, 3 runs (44 atoms, 24 k-points): from 11 s (bands at 15 k-points) to 26 s (bands at 109 k-points) on 16 vCPUs (AMD EPYC), summing to 50 s.", "Together these used 49 vCPU-minutes."]}}